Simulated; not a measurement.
{"formula": "Zr2RhAl", "space_group": "Amm2", "property": "optical response and colour of a metal", "method": {"name": "r²SCAN", "program": "dft", "known_error": "In our tests on 21 metals, its reflectance near 633 nm missed the measured one by 4 percentage points in the median, but by 19 to 28 in copper, TiN and AuAl₂, and in an earlier test by 38 in VN."}, "notes": ["The spectrum is that of independent particles, without local fields or spin–orbit coupling. The free electrons' damping isn't calculated, but taken as 0.1 eV. The transitions between bands are smeared by 0.1 eV, and their lifetimes, which would smooth peaks and dips, are left out.", "A reflectance is a flat surface's at normal incidence, and the colour is that of its mirror reflection in daylight. They and ε are means over polarisations. The film is free-standing and has that mean ε, and the sunlight is AM1.5G. The sphere is far smaller than the wavelength, and a value for a range is a mean over photon energy.", "The lowest plasmon is taken as the first energy at which ε₁ rises through zero with an ε₂ under 2, or under 5 if that zero is sharp. The strongest peak of energy loss can lie far higher. Over 8 eV ε₁ often grazes zero, so the plasmon can be many eV wide, and another zero could have counted. Its energy hasn't been tested against measurement."], "structure": {"cell": {"a": 4.231, "b": 3.427, "c": 10.459}, "sites": [["Zr", "2a", 0, 0, 0], ["Zr", "2b", 0.5, 0, 0.2983], ["Rh", "2a", 0, 0, 0.7357], ["Al", "2b", 0.5, 0, 0.5776]], "relaxed_in": "r²SCAN", "starting_structure": "a calculated one from the Alexandria database"}, "values": {"unscreened_plasma_energy_of_free_electrons_eV": 3.36, "least_unscreened_plasma_energy_over_polarisations_eV": 2.64, "polarisation_of_plasmon_and_onset": "along b", "lowest_plasmon_eV": 14.46, "interband_onset_eV": null, "reflectance_percent": {"450 nm": 52, "550 nm": 56, "633 nm": 62, "650 nm": 62}, "permittivity_at_633_nm": {"ε1": -5.8, "ε2": 24}, "interband_ε2": {"0.5 eV": 57, "0.75 eV": 74, "1 eV": 48, "1.25 eV": 36, "1.5 eV": 30, "2 eV": 23, "3 eV": 15, "5 eV": 8.0}, "plasmonic_quality_−ε1/ε2_at_633_nm": 0.24, "colour_CIELAB": {"L*": 80, "a*": 3, "b*": 5, "C*": 6}, "sunlight_absorbed_by_an_opaque_piece_percent": 39, "daylight_through_a_10_nm_film_percent": 23, "width_of_hyperbolic_range_eV": 0.0, "absorption_of_a_small_sphere_in_water_um2_per_um3": {"400 to 700 nm": 15, "700 to 1350 nm": 4.2}, "mean_interband_ε2_from_800_to_2500_nm": 50}, "ground_state": {"method": "r²SCAN", "program": "dft", "energy_above_hull_meV_per_atom": 94, "magnetic_order": "none"}, "notes_on_the_results": {"notes": ["The free electrons' plasma energy is 3.36 eV (2.6 along a, 4.0 along b and 3.4 along c). The plasmon is given for light polarised along b, where the crystal conducts best. That polarisation's ε₁ first rises through zero at 0.58 eV, but with an ε₂ of 70 that is too damped to count as a plasmon. The lowest zero that is sharp, or has little loss, is the plasmon at 14.46 eV.", "Up to 8 eV, the mean ε₂ of the transitions between bands has a local peak of 75 at 0.8 eV. For light polarised along b, the ε₂ of the transitions between bands is already over 1 at 0.3 eV, the lowest energy that is looked at, so no onset is given. A clear window, in which it stays under 1 just above the plasmon, is looked for only where the plasmon lies under 5 eV.", "At 633 nm, depending on the polarisation, it reflects 60% along a, 62% along b and 64% along c, a contrast of 4 points.", "The absorption of a small sphere of it in water has no strong, clear peak between 0.5 and 5 eV, but rises to 66 μm² per μm³ by 5 eV. The sphere's plasmon needs ε₁ near −3.5 and a small ε₂.", "From 2.93 eV to 3.78 eV, ε₁ is negative for one polarisation and positive for another, and that is the widest of several such stretches. But to count as hyperbolic it has to be larger in size than ε₂ in both, and no such range is 0.05 eV wide. Within that stretch it comes nearest at 3.44 eV, where ε is −1.6 + 14i along a, −3.9 + 10i along b and 2.0 + 13i along c."]}, "run_times": {"this_property": ["r²SCAN single point with independent-particle optics (4 atoms, 756 k-points, 378-point k-mesh for the optics, 61 bands, k·p interpolation between the k-points): 67 s on 4 vCPUs (Intel Xeon)."]}}